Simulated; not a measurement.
{"reaction": "Y(NHtBu)3 → Y(NH2)(NHtBu)2 + Me2C=CH2", "what": "Loss of an alkene from NHtBu in tris(tert-butylamido)yttrium, in the gas", "ligands": {"NHtBu": "tert-butylamido", "NH2": "amido"}, "about": "Each species is calculated as one uncharged molecule in vacuum, in its lowest form found, whatever its form in a real solid, liquid or vapour. Molecules are chosen to fill series, and some have never been made.", "series": ["Loss of an alkene from NHtBu in M(NHtBu)3, in the gas", "Loss of an alkene from X in YX3, in the gas"], "method": {"program": "The DFT code, in Gaussian basis sets, with all electrons and scalar relativity (X2C).", "structures": "Shapes, conformers and spins were searched with the learned potential OrbMol-v2. The lowest few of each spin were then relaxed in PBE0-D3(BJ), which also gave the harmonic vibrations. That used x2c-TZVPPall on C and H, and the energies' basis on other atoms.", "energies": "Single points on those structures, each with a search for lower electronic states, in x2c-TZVPPall (quadruple zeta from K on) with added diffuse functions, and with no counterpoise correction. Open shells are unrestricted, and so is a singlet where that lowers it. Each species has the spin that is lowest in ωB97M-V, which is the main method. ωB97M(2) is a double hybrid.", "CCSD(T)": "On restricted Hartree–Fock orbitals, in x2c-TZVPPall, plus MP2's change on going to x2c-QZVPPall with added diffuse functions. Hf to Hg instead have cc-pwCVTZ-PP and cc-pwCVQZ-PP, with core potentials. The valence is correlated, with any shells just under it, and the rest is frozen. It isn't extrapolated to a complete basis.", "thermal_terms": "An ideal gas at 1 bar, of rigid rotors with PBE0-D3(BJ)'s unscaled harmonic vibrations. The entropy of modes under about 100 cm⁻¹ is damped by Grimme's formula. Only one conformer counts, so entropies and free energies of floppy molecules are rough. All the methods share these terms, and the spin–orbit shift.", "charges_and_bond_orders": "Intrinsic charges and spin populations come from the DFT code's own form of intrinsic atomic orbitals, and bond orders are Wiberg–Mayer indices in similar orbitals.", "spin_orbit_coupling": "Its shift is that of self-consistent two-component PBE0, in a triple-zeta basis with spin–orbit core potentials on heavy atoms. A light degenerate radical has its first-order lowering instead, and a free F, Cl or Br atom has its hydride's shift plus that lowering (an atom's from the DFT code's built-in PBE atom)."}, "check_against_measurements": "This kind of step is unchecked, as the check had no such case. On 16 measured enthalpies of reductive elimination (of H2, CH4, SiH4 or a halogen, mostly from groups 13 and 14), ωB97M-V is off by a mean of 11 kJ/mol (3.7%), and passes the marks that were set beforehand.", "check_of_the_search": "Of 139 random reactions that were searched again, with 2.5 times the effort and other random starts, 0 of 263 species and 2 of 32 saddles came out over 4 kJ/mol lower. The largest fall in a barrier was 41 kJ/mol (13%). The reaction enthalpies moved by a mean of 0.1 kJ/mol (0.04%). That leaves out 1 whose repeat hadn't ended.", "products_less_reactants": {"enthalpy_at_298_K_kJ_per_mol": {"ωB97M-V": 63.8, "PBE0-D3(BJ)": 70.9, "r²SCAN-D4": 64.5, "ωB97M(2)": 68.4, "CCSD(T)": 67.0}, "agreement": "The 5 values agree on its sign. They span 7 kJ/mol, or 11% of ωB97M-V's.", "its_parts_kJ_per_mol": {"ωB97M-V electronic energy": 74.3, "spin–orbit shift": 0.0, "PBE0-D3(BJ) zero-point energy": -13.2, "heating to 298 K": 2.7}, "PBE0-D3(BJ)_entropy_at_298_K_J_per_mol_K": 205, "ωB97M-V_Gibbs_energy_at_1_bar_kJ_per_mol": {"298 K": 3, "500 K": -41, "700 K": -85}, "D3(BJ)_dispersion's_part_of_PBE0's_value_kJ_per_mol": 17.8}, "barrier": {"path": "One step, in the reactant's spin, in which a hydrogen moves from the alkyl group's second carbon to the ligand's donor atom, whose bond to that group breaks. No other mechanism was searched, and one may be faster.", "no_result": "In 32 tries the learned potential OrbMol-v2 found no saddle point that joins these reactants and products. That doesn't show that there is none."}, "species": [{"species": "Y(NHtBu)3", "name": "tris(tert-butylamido)yttrium", "formula": "C12H30N3Y", "spin": "singlet", "starts_relaxed": {"by the learned potential": 48, "by DFT, until clearly higher": 2}, "in_PBE0-D3(BJ)": {"bonds_to_the_centre": [{"ligand": "NHtBu", "count": 3, "distances_Å": {"Y–N": 2.157}, "bond_order": 0.94, "relaxed_force_constant_N_per_m": 215, "ligand's_intrinsic_charge_e": -0.42}], "angles_degrees": {"N–Y–N": [120]}, "centre's_charge_e": {"intrinsic": 1.25, "Bader": 2.1}, "dipole_moment_D": 0.03, "highest_filled_level_eV": -5.82, "orbital_gap_eV": 4.68, "zero_point_energy_kJ_per_mol": 1078.5, "entropy_at_298_K_J_per_mol_K": 649, "strongest_harmonic_infrared_bands_[cm⁻¹,km/mol]": [[565, 349], [1251, 476], [3027, 202], [3112, 206], [3121, 309]], "atoms_Å": "Y 0.000 0.000 0.000; C -1.955 -2.265 1.727; C -2.741 -1.854 0.487; C -3.027 -3.096 -0.358; C -4.068 -1.227 0.921; N -1.944 -0.898 -0.263; H -1.748 -1.396 2.360; H -1.005 -2.730 1.447; H -2.510 -2.986 2.329; H -2.092 -3.567 -0.666; H -3.624 -3.831 0.190; H -3.578 -2.822 -1.262; H -4.642 -0.911 0.047; H -4.681 -1.931 1.490; H -3.885 -0.347 1.540; H -2.466 -0.619 -1.089; C 2.377 0.557 3.596; C 2.498 -0.099 2.219; C 3.430 -1.307 2.320; C 3.091 0.908 1.239; N 1.191 -0.500 1.726; H 1.938 -0.142 4.312; H 1.727 1.433 3.541; H 3.350 0.870 3.983; H 3.016 -2.049 3.007; H 3.542 -1.780 1.342; H 4.421 -1.025 2.686; H 2.451 1.792 1.156; H 4.077 1.244 1.563; H 3.203 0.461 0.246; H 0.791 -1.168 2.380; C -1.154 1.384 -2.943; C 0.229 1.975 -2.688; C 0.111 3.496 -2.583; C 1.146 1.623 -3.861; N 0.743 1.414 -1.450; H -1.099 0.295 -3.038; H -1.837 1.632 -2.125; H -1.588 1.774 -3.866; H -0.278 3.937 -3.505; H 1.090 3.940 -2.384; H -0.554 3.767 -1.761; H 0.774 2.034 -4.804; H 2.149 2.024 -3.692; H 1.230 0.539 -3.963; H 1.663 1.810 -1.274"}}, {"species": "Y(NH2)(NHtBu)2", "name": "amidobis(tert-butylamido)yttrium", "formula": "C8H22N3Y", "spin": "singlet", "starts_relaxed": {"by the learned potential": 40, "by DFT, until clearly higher": 2}, "in_PBE0-D3(BJ)": {"bonds_to_the_centre": [{"ligand": "NH2", "count": 1, "distances_Å": {"Y–N": 2.152}, "bond_order": 0.97, "relaxed_force_constant_N_per_m": 227, "ligand's_intrinsic_charge_e": -0.45}, {"ligand": "NHtBu", "count": 2, "distances_Å": {"Y–N": 2.158}, "bond_order": 0.93, "relaxed_force_constant_N_per_m": 215, "ligand's_intrinsic_charge_e": -0.43}], "angles_degrees": {"N–Y–N": [117, 121, 122]}, "centre's_charge_e": {"intrinsic": 1.29, "Bader": 2.12}, "dipole_moment_D": 0.17, "highest_filled_level_eV": -5.91, "orbital_gap_eV": 4.76, "zero_point_energy_kJ_per_mol": 782.1, "entropy_at_298_K_J_per_mol_K": 564, "strongest_harmonic_infrared_bands_[cm⁻¹,km/mol]": [[569, 264], [1251, 246], [3026, 132], [3113, 136], [3122, 198]], "atoms_Å": "Y 0.000 0.000 0.000; N 0.720 -0.064 -2.027; H 1.506 -0.597 -2.382; H 0.345 0.438 -2.822; C -2.121 2.116 -1.607; C -2.558 2.115 -0.145; C -4.011 1.645 -0.058; C -2.458 3.538 0.408; N -1.683 1.216 0.588; H -2.196 1.112 -2.036; H -1.087 2.461 -1.704; H -2.746 2.778 -2.208; H -4.685 2.306 -0.609; H -4.341 1.622 0.984; H -4.107 0.635 -0.463; H -3.106 4.230 -0.136; H -1.430 3.898 0.339; H -2.752 3.557 1.460; H -1.969 1.206 1.563; C -0.258 -0.593 3.373; C 0.925 -1.416 2.875; C 0.665 -2.895 3.168; C 2.189 -0.973 3.615; N 1.062 -1.192 1.446; H -0.409 -0.723 4.446; H -1.182 -0.898 2.871; H -0.094 0.473 3.189; H -0.243 -3.226 2.662; H 0.554 -3.081 4.240; H 1.495 -3.506 2.805; H 2.102 -1.129 4.693; H 2.383 0.085 3.430; H 3.054 -1.540 3.261; H 1.849 -1.741 1.107"}}, {"species": "Me2C=CH2", "name": "isobutene", "formula": "C4H8", "smiles": "C=C(C)C", "spin": "singlet"}], "run_times": ["search over shapes, conformers and spins, with the learned potential OrbMol-v2, 3 runs (12 to 46 atoms): 18 to 752 s each on 4 vCPUs (AMD EPYC, Intel Xeon).", "PBE0-D3(BJ) relaxations and vibrations, in the DFT code, 2 runs (34 to 46 atoms): 696 to 871 s each on 16 vCPUs (AMD EPYC).", "single points in four functionals, with PBE0's charges and bond orders, in the DFT code, 2 runs (34 to 46 atoms): 227 to 520 s each on 16 vCPUs (AMD EPYC).", "PBE0-D3(BJ) relaxations and vibrations, in the DFT code (12 atoms): 16 s on 4 vCPUs (AMD EPYC).", "single points in four functionals, with PBE0's charges and bond orders, in the DFT code (12 atoms): 53 s on 4 vCPUs (AMD EPYC).", "PBE0 single points without and with spin–orbit coupling, in the DFT code, 2 runs (34 to 46 atoms): 44 to 62 s each on 16 vCPUs (AMD EPYC).", "CCSD(T) in a triple-zeta basis, and MP2 in a quadruple-zeta one, in the DFT code, 2 runs (34 to 46 atoms): 57 to 215 s each on one H200.", "PBE0 single points without and with spin–orbit coupling, in the DFT code (12 atoms): 4 s on 4 vCPUs (AMD EPYC).", "CCSD(T) in a triple-zeta basis, and MP2 in a quadruple-zeta one, in the DFT code (12 atoms): 16 s on 8 vCPUs (AMD EPYC).", "search for the saddle point, with the learned potential OrbMol-v2 (46 atoms): 2,661 s on 4 vCPUs (AMD EPYC)."]}